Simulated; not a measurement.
{"formula": "KBiSnI6", "space_group": "P312", "property": "refractive index and optical absorption", "method": {"name": "r²SCAN with spin–orbit coupling, by independent particles, with the shift that would give HSE06's gap without the coupling, and without excitons, local fields or phonons", "program": "dft", "known_error": "In our tests it missed 15 measured gaps of compounds of Tl, Pb or Bi by 0.4 eV on average, mostly too low, and eight refractive indices were 4% too high."}, "notes": ["Each transition is smeared by 0.1 eV, which limits how well an onset is placed.", "The remaining notes are on the crystal's structure and ground state.", "Without spin–orbit coupling, the gap in r²SCAN+rVV10 of a compound of Pb, Bi or Po can be far wider than the real one, as it is in PbTe and Bi₂Te₃.", "With spin–orbit coupling a gap in r²SCAN+rVV10 is usually too narrow, so it needn't be nearer the real one than the gap without."], "caution": "Some of these results are doubtful; see the notes after them.", "values": {"refractive_index_at_long_wavelengths": 2.4, "electronic_permittivity": 5.77, "refractive_index_at_589_nm": 2.77, "refractive_index_at_589_nm_by_polarisation": {"across c": 2.81, "along c": 2.69}, "birefringence_at_long_wavelengths": 0.056, "birefringence_at_589_nm": 0.115, "abbe_number": null, "onset_of_direct_absorption_at_1_per_μm_eV": 1.82, "onset_above_band_gap_eV": 0.15, "onset_of_direct_absorption_at_10_per_μm_eV": 2.55, "direct_absorption_at_589_nm_per_μm": 3.7, "efficiency_of_an_ideal_solar_cell_0.5_μm_thick_by_direct_absorption_percent": 24.5}, "structure": {"cell": {"a": 7.944, "c": 7.432}, "sites": [["K", "1a", 0, 0, 0], ["Bi", "1d", "1/3", "2/3", 0.5], ["Sn", "1f", "2/3", "1/3", 0.5], ["I", "6l", 0.0076, 0.368, 0.2535]], "relaxed_in": "r²SCAN+rVV10", "starting_structure": "a calculated one from the Alexandria database"}, "ground_state": {"method": "r²SCAN+rVV10", "program": "dft", "energy_above_hull_meV_per_atom": 32, "magnetic_order": "none"}, "notes_on_the_results": {"notes": ["Every transition is moved up by 0.35 eV, which without the coupling would make the least direct gap 2.65 eV, as in HSE06. The coupling narrows r²SCAN's least direct gap by 0.95 eV, to 1.34 eV, which the shift makes 1.70 eV. It narrows r²SCAN's band gap by 0.97 eV, and the same change turns the 2.65 eV in HSE06 into 1.68 eV.", "Some polarisation reaches 1 per μm at 1.78 eV, and at 2.34 eV all of them do, a spread of 0.56 eV. By axis, it is first reached at 1.78 eV across c and 2.34 eV along c.", "Up to 9 eV, the mean ε₂, smoothed by 0.1 eV, has peaks of 5.2 at 2.8 eV and 7.6 at 5.0 eV.", "Light of 589 nm lies above the direct gap, so the index there is the real part of a complex one, which we haven't tested and which can change fast with the wavelength. The mean index rises by 0.5450 from 656 to 486 nm, for an Abbe number of 3.2, which doesn't count, since the crystal absorbs at or near those wavelengths.", "Sunlight (AM1.5G) offers 23.2 mA/cm² above the band gap of 1.68 eV, of which a film 500 nm thick on a mirror, with no reflection at its front, absorbs 19.3. With only the radiative loss of a perfect absorber with that gap, a film's efficiency would be 24.5%.", "Without the coupling, by the same functional and shift, absorption would reach 1 per μm at 2.71 eV, which is 0.06 eV above its band gap of 2.65 eV; the index at 589 nm would be 2.53; a film's efficiency would be 8.5%."]}, "run_times": {"this_property": ["r²SCAN single point, 2 runs (9 atoms): 13 s (3×3×3 k-mesh) and 28 s (5×5×5 k-mesh) on 4 vCPUs (Intel Xeon).", "r²SCAN single point with band energies, 2 runs (9 atoms, 3×3×3 k-mesh): 18 s (bands at 9 k-points) and 41 s (bands at 40 k-points) on 4 vCPUs (Intel Xeon).", "HSE06 single point with band energies (9 atoms, 3×3×3 k-mesh, bands at 5 k-points): 30 s on 16 vCPUs (Intel Xeon).", "r²SCAN+SOC single point with band energies (9 atoms, 3×3×3 k-mesh, with a search for the band edges over many further k-points): 21 s on 16 vCPUs (Intel Xeon).", "r²SCAN+SOC single point with independent-particle optics (9 atoms, 80 k-points, 2,160-point k-mesh for the optics, 274 bands): 20 min on 16 vCPUs (Intel Xeon).", "r²SCAN single point with independent-particle optics (9 atoms, 80 k-points, 2,160-point k-mesh for the optics, 137 bands): 2.1 min on 16 vCPUs (Intel Xeon).", "r²SCAN single point with independent-particle optics (9 atoms, 4×4×4 k-mesh, 137 bands, k·p interpolation between the k-points): 81 s on 4 vCPUs (Intel Xeon).", "Together these used 6.3 vCPU-hours."]}}